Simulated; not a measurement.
{"formula": "MnPt6Au", "space_group": "P4/mmm", "property": "Bader charges", "method": {"name": "r²SCAN, with Bader's analysis of the density", "program": "our DFT code", "known_error": "In our tests on over 100 crystals, our DFT code's and VASP's mean charges of an element differed by 0.01 e in the median, and by about 0.3 e at most, in perchlorates, where our DFT code's match a calculation with all the electrons."}, "notes": ["Sites are numbered by element in the order of the structure's list, and are given only where an element's atoms differ by 0.05 e or more.", "A Bader charge is not an oxidation state: in a salt it's usually smaller, and in an alloy it also counts how the atoms share the space.", "Our own script averages the atoms' charges, and gives any maximum of the density on a bond between two like atoms of a non-metal or metalloid to those atoms.", "Electrons between the atoms, as in an electride, count as an atom's unless the density has a maximum there.", "The values leave out spin–orbit coupling.", "The remaining notes are on the crystal's structure and ground state.", "r²SCAN can give a metal moments that are too large, or that the real one lacks, and can choose the wrong order."], "structure": {"cell": {"a": 3.934, "c": 7.948}, "sites": [["Mn", "1a", 0, 0, 0], ["Pt", "1c", 0.5, 0.5, 0], ["Pt", "1d", 0.5, 0.5, 0.5], ["Pt", "4i", 0, 0.5, 0.2414], ["Au", "1b", 0, 0, 0.5]], "relaxed_in": "r²SCAN", "starting_structure": "a calculated one from the Alexandria database"}, "values": {"mean_charges_e": {"Mn": 1.14, "Pt": -0.2, "Au": 0.04}, "charges_of_unlike_sites_e": {"Pt1": -0.29, "Pt2": -0.07, "Pt3": -0.21}, "mean_basin_volumes_Å3": {"Mn": 9.4, "Pt": 16.3, "Au": 15.6}}, "ground_state": {"method": "r²SCAN", "program": "our DFT code", "energy_above_hull_meV_per_atom": 30, "magnetic_order": "antiferromagnetic"}, "run_times": {"this_property": ["Our DFT code, r²SCAN single point with Bader charges (16 atoms, 392 k-points, spin-polarised): 38 s on 16 vCPUs (AMD EPYC)."]}}